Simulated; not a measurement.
{"formula": "NaB(OH)4", "space_group": "P2_1/c", "property": "electronic permittivity and Born charges", "method": {"name": "HSE06 perturbation theory, with the ions held, on the structure from r²SCAN+rVV10", "program": "dft", "known_error": "In our tests of HSE06 on 19 crystals without moments, the electronic permittivity was typically 2% from the measured one, and at worst 35% too low, but no tested crystal was molecular or hydrogen-bonded."}, "notes": ["The indices and the reflectance, at normal incidence, hold well below the gap and above the vibrations, and the polarisability is by Clausius and Mossotti's relation. A single permittivity is a mean over directions, and the single index and the reflectance follow from the mean electronic permittivity. The principal indices are listed lowest first, and the birefringence is their spread.", "Tensors have x along a and y in the plane of a and b, and a Born tensor is that of the atom at its site's listed position, with a row for each direction of the field. An element's sites are numbered in the structure's order.", "The structure's stability wasn't tested in HSE06.", "The remaining notes are on the crystal's structure and ground state.", "The gap in r²SCAN+rVV10 is typically 20 to 30% too narrow, by our tests."], "values": {"electronic_permittivity": 2.17, "refractive_index": 1.47, "principal_refractive_indices": [1.448, 1.479, 1.491], "birefringence": 0.043, "reflectance_below_the_gap": 0.037, "electronic_polarisability_Å3_per_formula_unit": 5.62, "electronic_permittivity_tensor": [[2.11, 0, 0.04], [0, 2.22, 0], [0.04, 0, 2.17]], "born_charges_e": [{"site": "Na", "mean": 1.05, "tensor": [[1.14, 0, -0.07], [0.01, 0.95, 0], [-0.07, -0.01, 1.07]]}, {"site": "H1", "mean": 0.53, "tensor": [[0.73, 0.18, 0.21], [0.21, 0.43, 0.14], [0.26, 0.13, 0.42]]}, {"site": "H2", "mean": 0.61, "tensor": [[0.32, -0.17, -0.03], [-0.11, 1.12, 0.22], [-0.04, 0.3, 0.4]]}, {"site": "H3", "mean": 0.56, "tensor": [[0.35, 0.06, 0.12], [0.03, 0.48, 0.28], [0.04, 0.28, 0.84]]}, {"site": "H4", "mean": 0.41, "tensor": [[0.39, 0.09, -0.06], [0.1, 0.41, 0], [-0.06, -0.02, 0.42]]}, {"site": "B", "mean": 2.08, "tensor": [[1.96, -0.03, 0.06], [-0.13, 2.1, 0.01], [0.08, -0.02, 2.19]]}, {"site": "O1", "mean": -1.33, "tensor": [[-1.41, 0.14, 0.31], [0.13, -1.29, -0.19], [0.33, -0.17, -1.3]]}, {"site": "O2", "mean": -1.32, "tensor": [[-1.04, -0.08, -0.2], [-0.05, -1.37, 0.22], [-0.25, 0.3, -1.56]]}, {"site": "O3", "mean": -1.37, "tensor": [[-1.19, -0.13, -0.14], [-0.16, -1.73, -0.06], [-0.15, -0.07, -1.18]]}, {"site": "O4", "mean": -1.22, "tensor": [[-1.26, 0.3, -0.19], [0.29, -1.1, -0.02], [-0.16, 0, -1.29]]}]}, "measured": ["Measured on NaBO2(H2O)2 (P-1): refractive index 1.484 (at 589 nm, greatest principal value).", "Measured on NaBO2(H2O)2 (P-1): refractive index 1.473 (at 589 nm, middle principal value).", "Measured on NaBO2(H2O)2 (P-1): refractive index 1.439 (at 589 nm, least principal value)."], "structure": {"cell": {"a": 6.071, "b": 10.297, "c": 5.808, "beta": 112.44}, "sites": [["Na", "4e", 0.2438, 0.0205, 0.2521], ["H", "4e", -0.0255, 0.621, 0.9204], ["H", "4e", 0.1349, 0.6903, 0.4295], ["H", "4e", 0.3872, 0.0919, 0.8506], ["H", "4e", 0.489, 0.7521, 0.3599], ["B", "4e", 0.2763, 0.5918, 0.2244], ["O", "4e", 0.1422, 0.5983, 0.3858], ["O", "4e", 0.1421, 0.6458, 0.9747], ["O", "4e", 0.3323, 0.0457, 0.6909], ["O", "4e", 0.4917, 0.161, 0.1657]], "relaxed_in": "r²SCAN+rVV10", "starting_structure": "a measured one from the Crystallography Open Database"}, "ground_state": {"method": "r²SCAN+rVV10", "program": "dft", "energy_above_hull_meV_per_atom": 0, "magnetic_order": "none"}, "notes_on_the_results": {"notes": ["Light that passes straight through the layers has indices of 1.448 and 1.479, which differ by 0.031.", "The remaining notes are on the crystal's structure and ground state.", "Its volume ends 6% smaller than in the measured structure from which it began. The calculation leaves out thermal and zero-point expansion."]}, "run_times": {"this_property": ["HSE06 single point (40 atoms, 8 k-points): 15 s on 16 vCPUs (Intel Xeon).", "HSE06 DFPT permittivity and Born charges with their ground state (40 atoms, 8 k-points, further k-points of its own for the field's response): 2.5 min on 16 vCPUs (Intel Xeon).", "Together these used 43 vCPU-minutes."]}}